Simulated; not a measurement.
{"formula": "Rb2KYF6", "space_group": "P2_1/c", "property": "band gap", "method": {"name": "HSE06, without phonons or spin–orbit coupling, but for the values that name the coupling", "program": "dft"}, "notes": ["Coordinates of k are in the reciprocal axes of the conventional cell."], "values": {"band_gap_eV": 8.64, "gap_type": "indirect", "valence_top_at": "zone-boundary point k = (0, 0.5, 0.5)", "conduction_bottom_at": "Γ", "least_direct_gap_eV": 8.68, "least_direct_gap_at": "Γ", "band_gap_with_spin_orbit_eV": 8.64}, "structure": {"cell": {"a": 6.472, "b": 6.643, "c": 11.202, "beta": 124.93}, "sites": [["Rb", "4e", 0.2349, 0.0454, 0.7482], ["K", "2a", 0, 0, 0], ["Y", "2d", 0.5, 0, 0.5], ["F", "4e", 0.1891, 0.1864, 0.4582], ["F", "4e", 0.2633, 0.7349, 0.4456], ["F", "4e", 0.3643, 0.0376, 0.2735]], "relaxed_in": "r²SCAN", "starting_structure": "a calculated one from the Materials Project"}, "ground_state": {"method": "r²SCAN", "program": "dft", "energy_above_hull_meV_per_atom": 5, "band_gap_eV": 7.34, "magnetic_order": "none"}, "notes_on_the_results": {"notes": ["Spin–orbit coupling doesn't change the gap in r²SCAN on this structure, and so is taken not to change HSE06's."], "on_the_method": {"known_error": "In our tests on 19 halides to which it gave over 6 eV, HSE06 was 2 eV narrower than the measured gap on average."}}, "run_times": {"this_property": ["HSE06 single point with band energies (20 atoms, 18 k-points, bands at 6 k-points): 23 s on 16 vCPUs (AMD EPYC).", "r²SCAN+SOC single point with band energies (20 atoms, 24 k-points, with a search for the band edges over many further k-points): 20 s on 16 vCPUs (AMD EPYC).", "Together these used 11 vCPU-minutes.", "Of these, the runs added for a study of the band edges with spin–orbit coupling (methods run: r²SCAN+SOC) used 5.3 vCPU-minutes.", "A calculation may also rest on runs that weren't added for it."]}}